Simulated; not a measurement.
{"formula": "Sc4Pd5Ag", "space_group": "P4/mmm", "property": "relaxed structure and formation energy", "method": {"name": "r²SCAN", "program": "dft", "known_error": "On alloys and other crystals with few anions or none in our tests, it missed measured formation enthalpies by 0.05 eV per atom and volumes by 1.5% on average. Its competing phases and elements may have used any of our builds. Put on one zero, their energies agreed within 0.13 meV per atom in nine of ten, but about one magnetic run in fifty ended in another state."}, "notes": ["A learned potential took the relaxation's first steps, and DFT finished it. No distortion of lower symmetry was looked for, except any that an order of spins or orbitals brings, so the crystal may be unstable against one.", "The hull is built from a list of measured and predicted phases of these elements, in the same method. Most of those were relaxed by a learned potential and then loosely by DFT, which in a few left the potential's cell as it was.", "In our tests the cohesive energies of 22 transition metals missed by 0.4 eV per atom on average, and a compound carries its elements' errors in proportion.", "The states at the Fermi level are averaged over about 0.1 eV.", "A label such as Sc1 counts that element's sites, in the structure's order.", "The formation energy is relative to hcp Sc (ferromagnetic in r²SCAN, unlike the real metal; the moments lower that metal by about 40 meV per Sc atom), fcc Pd (ferromagnetic in r²SCAN, unlike the real metal; the moments lower that metal by about 10 meV per Pd atom) and fcc Ag.", "Our list of phases has no other structure of this formula, so none was compared."], "values": {"formation_energy_eV_per_atom": -0.798, "energy_above_hull_meV_per_atom": 28, "cohesive_energy_eV_per_atom": 4.75, "band_gap_eV": 0.0, "states_at_fermi_level_per_eV_per_atom": 0.56, "unenhanced_sommerfeld_coefficient_mJ_per_K2_per_mol_of_atoms": 1.33, "density_g_per_cm3": 7.82, "volume_Å3_per_atom": 17.41, "magnetic_order": "none", "dimensions_of_bonding": 3, "is_polar": false, "nearest_neighbours_Å": {"Sc–Pd": 2.75, "Pd–Ag": 2.82}, "neighbours": {"Sc1": "8 Pd (4 at 2.84 and 4 at 2.86 Å) and 6 Sc (2 at 3.23 and 4 at 3.34 Å)", "Sc2": "8 Pd (4 at 2.75 and 4 at 2.88 Å), 1 Ag at 2.95 Å and 5 Sc (1 at 3.23 and 4 at 3.34 Å)", "Pd1": "8 Sc at 2.86 Å and 6 Pd (2 at 3.20 and 4 at 3.34 Å)", "Pd2": "8 Sc (4 at 2.84 and 4 at 2.88 Å) and 6 Pd (1 at 3.05, 1 at 3.20 and 4 at 3.34 Å)", "Pd3": "4 Sc at 2.75 Å, 4 Ag at 2.82 Å and 2 Pd at 3.05 and 3.09 Å", "Ag": "8 Pd at 2.82 Å, 2 Sc at 2.95 Å and 4 Ag at 3.34 Å"}, "lowest_mixture_of_other_formulas": [{"formula": "Sc3Pd4", "space_group": "R-3", "share_of_atoms": 0.875, "formation_energy_eV_per_atom": -0.918, "structure_is_by_analogy": true}, {"formula": "ScAg4", "space_group": "I4/m", "share_of_atoms": 0.125, "formation_energy_eV_per_atom": -0.187, "structure_is_from": "the Materials Project"}], "energy_above_that_mixture_meV_per_atom": 28}, "structure": {"cell": {"a": 3.342, "c": 15.589}, "sites": [["Sc", "2g", 0, 0, 0.1035], ["Sc", "2g", 0, 0, 0.3109], ["Pd", "1c", 0.5, 0.5, 0], ["Pd", "2h", 0.5, 0.5, 0.205], ["Pd", "2h", 0.5, 0.5, 0.4009], ["Ag", "1b", 0, 0, 0.5]], "relaxed_in": "r²SCAN", "before_relaxation": {"source": "a calculated one from the Alexandria database", "space_group": "P4/mmm", "cell": {"a": 3.319, "c": 16.138}, "sites": [["Sc", "2g", 0, 0, 0.1035], ["Sc", "2g", 0, 0, 0.3112], ["Pd", "1c", 0.5, 0.5, 0], ["Pd", "2h", 0.5, 0.5, 0.2061], ["Pd", "2h", 0.5, 0.5, 0.3998], ["Ag", "1b", 0, 0, 0.5]]}}, "notes_on_the_results": {"notes": ["No lower state came from starting with parallel or opposed spins."]}, "run_times": {"relaxation_and_ground_state": ["The learned potential PET-MAD, first guess at the structure, which DFT may not use (10 atoms): 14 s on 4 vCPUs (Intel Xeon).", "r²SCAN single point, 7 runs (10 atoms): from 10 s (256 k-points, light settings) to 19 s (256 k-points, spin-polarised, light settings) on 4 vCPUs (AMD EPYC), summing to 1.8 min.", "r²SCAN single point, 4 runs (20 atoms, 128 k-points, spin-polarised, light settings): 9 to 20 s each on 16 vCPUs (AMD EPYC), summing to 57 s.", "r²SCAN relaxation, 2 runs (10 atoms): 8 s (256 k-points, 4 steps) and 20 s (484 k-points, 7 steps) on 16 vCPUs.", "r²SCAN single point with band energies (10 atoms, 288 k-points, bands at 141 k-points): 13 s on 16 vCPUs (AMD EPYC).", "Together these used 34 vCPU-minutes."]}}